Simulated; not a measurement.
{"formula": "RbBS3", "space_group": "P2_1/c", "property": "relaxed structure and formation energy", "method": {"name": "r²SCAN", "program": "dft", "known_error": "On compounds other than oxides and halides in our tests, it missed measured formation enthalpies by 0.06 eV per atom and volumes by 1.6% on average. Its competing phases and elements may have used any of our builds. Put on one zero, their energies agreed within 0.13 meV per atom in nine of ten, but about one magnetic run in fifty ended in another state."}, "notes": ["A learned potential took the relaxation's first steps, and DFT finished it. No distortion of lower symmetry was looked for, except any that an order of spins or orbitals brings, so the crystal may be unstable against one.", "The hull is built from a list of measured and predicted phases of these elements, in the same method. Most of those were relaxed by a learned potential and then loosely by DFT, which in a few left the potential's cell as it was.", "A label such as S1 counts that element's sites, in the structure's order.", "The formation energy is relative to bcc Rb, α-rhombohedral B and orthorhombic S₈.", "Our list of phases has no other structure of this formula, so none was compared.", "The gap in r²SCAN is typically 20 to 30% too narrow, by our tests."], "structure": {"cell": {"a": 7.128, "b": 11.925, "c": 5.83, "beta": 105.04}, "sites": [["Rb", "4e", 0.2412, 0.0802, 0.2976], ["B", "4e", 0.2084, 0.7317, 0.1839], ["S", "4e", 0.0557, 0.6962, 0.8731], ["S", "4e", 0.31, 0.5972, 0.348], ["S", "4e", 0.4337, 0.6772, 0.6689]], "relaxed_in": "r²SCAN", "before_relaxation": {"source": "a measured one from the Crystallography Open Database", "space_group": "P2_1/c", "cell": {"a": 7.082, "b": 11.863, "c": 5.794, "beta": 106.54}, "sites": [["Rb", "4e", 0.2401, 0.0799, 0.2932], ["B", "4e", 0.2066, 0.7311, 0.17], ["S", "4e", 0.0512, 0.6949, 0.8501], ["S", "4e", 0.308, 0.5962, 0.3378], ["S", "4e", 0.4345, 0.6776, 0.6619]]}}, "values": {"formation_energy_eV_per_atom": -0.843, "energy_above_hull_meV_per_atom": 0, "cohesive_energy_eV_per_atom": 4.0, "band_gap_eV": 2.67, "gap_is_direct": false, "least_direct_gap_eV": 2.78, "density_g_per_cm3": 2.67, "volume_Å3_per_atom": 23.93, "magnetic_order": "none", "dimensions_of_bonding": 3, "is_polar": false, "nearest_neighbours_Å": {"B–S": 1.9, "Rb–S": 3.39}, "neighbours": {"Rb": "10 S at 3.39 to 3.80 Å [2 more S at 4.17 Å]", "B": "4 S at 1.90 to 1.96 Å", "S1": "2 B at 1.90 and 1.94 Å (100° apart) and 3 Rb (1 at 3.39, 1 at 3.49 and 1 at 3.62 Å)", "S2": "1 B at 1.91 Å, 1 S at 2.08 Å (B–S–S 95°) and 4 Rb at 3.50 to 3.80 Å", "S3": "1 B at 1.96 Å, 1 S at 2.08 Å (B–S–S 98°) and 3 Rb (1 at 3.52, 1 at 3.56 and 1 at 3.68 Å)"}, "shortest_distances_of_other_pairs_Å": {"Rb–B": 3.71}, "lowest_mixture_of_other_formulas": [{"formula": "Rb2B2S7", "space_group": "C2/c", "share_of_atoms": 0.733, "formation_energy_eV_per_atom": -0.776, "structure_is_by_analogy": true}, {"formula": "RbBS2", "space_group": "R-3c", "share_of_atoms": 0.267, "formation_energy_eV_per_atom": -1.023, "structure_is_from": "the Materials Project"}], "energy_above_that_mixture_meV_per_atom": -1}, "measured": ["Measured at an unlisted temperature: a = 7.082 Å, b = 11.863 Å, c = 5.794 Å and β = 106.54° (Püttmann et al., Zeitschrift für anorganische und allgemeine Chemie, 1993; COD 1511306). The relaxed volume is 2.6% larger. In the measured cell, the relaxed fractional coordinates put every atom within 0.13 Å of its measured place.", "Measured: volume 23.33 Å³/atom (diffraction)."], "notes_on_the_results": {"notes": ["Through its 4 S, B shares corners with 2 B (B–S–B 100°). That count leaves out Rb.", "The relaxed crystal is itself among the listed phases, one from the Materials Project, and the Materials Project or the COD lists a sample in its space group.", "No moments survive from a start with parallel spins.", "The band gap is indirect, from a point near k = (0.06, 0.06, −0.14) to a point near k = (0.15, 0.01, 0.34). The least direct gap lies at a point near k = (0.01, 0, 0.27). Here k is in the reciprocal axes of the conventional cell."]}, "run_times": {"relaxation_and_ground_state": ["r²SCAN single point (20 atoms, 24 k-points, spin-polarised): 17 s on 4 vCPUs (AMD EPYC).", "r²SCAN single point (20 atoms, 80 k-points): 7 s on 16 vCPUs (AMD EPYC).", "r²SCAN relaxation (20 atoms, 24 k-points, 8 steps): 8 s on 16 vCPUs (AMD EPYC).", "r²SCAN single point with band energies, 3 runs (20 atoms, 24 k-points): from 9 s (bands at 27 k-points) to 16 s (bands at 46 k-points) on 16 vCPUs (AMD EPYC), summing to 39 s.", "Together these used 16 vCPU-minutes."]}}